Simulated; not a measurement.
{"material": "P6₃/mmc Cr₂AlC(0001) on C2/c Cu₆Sn₅(110)", "family": "joints between two conductors", "design": {"substrate": "Cu6Sn5", "film": "Cr2AlC", "fit": 1}, "method": "One abrupt interface between two stoichiometric slabs in vacuum, at 0 K, with the film strained to the substrate. Indices are on the axes of each space group's standard setting. Each crystal was relaxed beforehand in r²SCAN+rVV10 in VASP. The learned potential PET-MAD ranked its faces and endings, and with D3 chose the arrangement, and but for magnetic metals and some other magnets set the film's thinning and inner displacements and each slab's far face, which DFT holds as they are. r²SCAN+rVV10 in our DFT code (PAW, 480 eV, dipole correction) relaxed up to 6 Å on each side of the interface, and the same atoms of each slab alone, for up to three pairs of endings. The values are those of the pair with the highest work of separation less the cost of its two cuts, which is the potential's less what the bare slabs gain in DFT.", "check_against_measurements": {"summary": "The works were compared with published values for 30 pairs. The 6 pairs of solid elements, whose values rest on estimated surface energies, were 0.27 J/m² off (root mean square), but the 24 of a metal on a carbide, nitride or boride, mostly measured as liquid drops and then raised by 28% (the median by which the solid metals' calculated surface energies exceed their liquids' measured surface tensions), were 1.3 J/m² too high on average, and their differences hardly beat predicting none (1.15 against 1.26 J/m²). The work functions of 41 faces, nearly all of elements, were 0.31 eV off, and 0.11 eV too low on average. Works between other compounds, and the distance, are unchecked. About a fifth of the library was added after this comparison: most of its magnets, ordered alloys and semimetals, every crystal of over 24 atoms, and those with Pr, Nd or a noble gas.", "properties": {"work of separation": {"bar": "missed, with an error in a change of 1.18 J/m², against a bar of 0.45 and 1.44 for predicting no change", "least_change_taken_as_resolved": "1.45 J/m²"}, "contact potential": {"bar": "missed, with an error in a change of 0.41 eV, against a bar of 0.30 and 0.82 for predicting no change", "least_change_taken_as_resolved": "0.45 eV"}}}, "warnings": ["Cr₂AlC is taken to have no magnetic order, and so has no spin here, whether or not r²SCAN would give it a moment.", "Nothing tests how far the two crystals would react in time, or whether this interface could be grown. Other faces, endings or oxygen contents can give very different values."], "caution": "Some of these results are doubtful; see the notes after them.", "substrate": {"formula": "Cu6Sn5", "space_group": "C2/c", "lattice_lengths_A": [10.944, 7.237, 9.824], "face": "(110)", "cells_in_the_ending": 1, "outer_planes_before_relaxing": "CuSn, Cu₂Sn₂ at 1.0 Å, Cu at 1.3 Å, Sn at 1.9 Å (the cut goes through a plane of Cu₂Sn, and leaves it partly filled, with CuSn)", "on_the_relaxed_bare_face": "each element's outermost atom lies at a depth of 0.0 Å for Sn and 0.2 Å for Cu", "bare_work_function_eV": 4.44}, "film": {"formula": "Cr2AlC", "space_group": "P6_3/mmc", "lattice_lengths_A": [2.824, 2.824, 12.603], "face": "(0001)", "cells_in_the_ending": 1, "outer_planes_before_relaxing": "Cr, C at 1.1 Å, Cr at 2.1 Å", "on_the_relaxed_bare_face": "each element's outermost atom lies at a depth of 0.0 Å for Cr, 1.0 Å for C and 4.2 Å for Al", "note": "The lattice lengths are the unstrained crystal's, and the bare levels the strained film's.", "bare_work_function_eV": 4.76}, "fit": "19 cells of Cr₂AlC(0001) on 2 of Cu₆Sn₅(110), with [7-5-20] along [001], in 127.9 Å² and 240 atoms; the film is strained by +1.7% and −4.2% in the plane and +0.6% along its normal", "values": {"work_of_separation_J_per_m2": 3.33, "shortest_distance_across_A": 2.41, "contact_potential_eV": 0.32}, "standard_errors": {"work_of_separation_J_per_m2": 0.01, "shortest_distance_across_A": 0.01}, "definitions": {"work_of_separation_J_per_m2": "The energy to part the interface into two relaxed slabs, with the film still strained.", "shortest_distance_across_A": "The shortest distance between an atom of the substrate and one of the film.", "contact_potential_eV": "The film's work function less the substrate's, on the bare faces that join.", "standard_errors": "Rough allowances for tied endings, a field in a slab, charge in r²SCAN's bands or a semimetal's gap on the k-mesh. They aren't statistical, and leave out the method's own error."}, "search": ["the learned potential PET-MAD, with D3's dispersion, relaxed 96 placings of 6 pairs of endings, and has a work of separation of 3.24 J/m² for this one", "Cu₆Sn₅ ends, before relaxing and in one cell of its face, in CuSn, Cu₂Sn₂ at 1.0 Å, Cu at 1.3 Å, Sn at 1.9 Å (the cut goes through a plane of Cu₂Sn, and leaves it partly filled, with CuSn)", "Cr₂AlC ends, before relaxing and in one cell of its face, in Cr, C at 1.1 Å, Cr at 2.1 Å"], "other_endings": ["in the same DFT with Cu₆Sn₅ ending in Cu₂, Sn at 0.3 Å, Cu₂Sn₂ at 1.3 Å, Cu at 1.6 Å, which ranks 0.03 J/m² behind: contact potential +0.33 eV and work of separation 3.30 J/m², with a bare work function of 4.44 eV for Cu₆Sn₅ and Cr–Cu nearest across (its joined cell's furthest atom, of Cu, moved 2.51 Å; less sure, for a rearranged joined cell and a rearranged bare slab)", "in the same DFT with Cu₆Sn₅ ending in Sn, CuSn at 0.7 Å, CuSn at 1.1 Å, Cu₂Sn₂ at 2.1 Å, which ranks 0.30 J/m² behind: contact potential +0.35 eV and work of separation 3.02 J/m², with a bare work function of 4.42 eV for Cu₆Sn₅ and Cr–Cu nearest across (its joined cell's furthest atom, of Sn, moved 1.43 Å; less sure, for a rearranged joined cell and the start of a reaction or of mixing)", "another pair of endings ties with the first, in this ranking or in the potential's alone, so its values could have come first"], "bonding": "shortest distance across 2.41 Å (Cr–Cu, the film's atom first); contacts within 1.17 times their covalent radii and 0.7 Å of both atoms' shortest: Cr–Cu 18.8 per nm² at 2.41–3.07 Å, Cr–Sn 17.2 per nm² at 2.54–3.16 Å", "structure": {"cell_A": [[1.225, 9.747, 0.0], [-13.12, 0.0, 0.0], [0.0, 0.0, 38.4]], "symbols": "Cu Sn Sn Cu Cu Sn Sn Sn Cu Cu Cu Sn Cu Cu Sn Cu Cu Cu Sn Sn Sn Cu Cu Sn Sn Cu Cu Sn Sn Sn Cu Cu Cu Sn Cu Cu Sn Cu Cu Cu Sn Sn Sn Cu Cu Sn Sn Cu Cu Sn Sn Sn Cu Cu Cu Sn Cu Cu Sn Cu Cu Cu Sn Sn Sn Cu Cu Sn Sn Cu Cu Sn Sn Sn Cu Cu Cu Sn Cu Cu Sn Cu Cu Cu Sn Sn Sn Cu Al Cr C Cr Al Cr C Cr Al Cr C Cr Al Cr C Cr Al Cr C Cr Al Cr C Cr Al Cr C Cr Al Cr C Cr Al Cr C Cr Al Cr C Cr Al Cr C Cr Al Cr C Cr Al Cr C Cr Al Cr C Cr Al Cr C Cr Al Cr C Cr Al Cr C Cr Al Cr C Cr Al Cr C Cr Al Cr C Cr Al Cr C Cr Al Cr C Cr Al Cr C Cr Al Cr C Cr Al Cr C Cr Al Cr C Cr Al Cr C Cr Al Cr C Cr Al Cr C Cr Al Cr C Cr Al Cr C Cr Al Cr C Cr Al Cr C Cr Al Cr C Cr Al Cr C Cr Al Cr C Cr Al Cr C Cr Al Cr C Cr", "substrate_atoms": 88, "positions_from_the_learned_potential_A": [[-1.47, 1.29, 7.46], [-4.9, 4.54, 7.52], [-1.76, 3.89, 7.89], [-5.22, 6.99, 8.41], [-5.98, 2.29, 8.44], [-3.79, 0.67, 8.38], [1.05, 9.45, 9.12], [-1.07, 6.59, 9.23], [-3.25, 8.1, 9.54], [-3.87, 3.12, 9.6], [-1.62, 1.88, 9.83], [-4.3, 5.64, 10.37], [-1.33, 9.26, 10.63], [-1.92, 4.33, 10.68], [-6.13, 3.04, 11.04], [-2.25, 6.89, 11.62], [-0.04, 5.59, 11.76], [-0.64, 0.61, 11.8], [-3.08, 1.98, 11.9], [-3.7, 9.07, 12.04], [-0.19, 8.04, 12.87], [-4.53, 6.54, 12.9], [-5.34, 1.69, 13.2], [-2.29, 4.88, 13.34], [-5.56, 4.32, 13.93], [-2.62, 7.62, 14.1], [-3.38, 2.75, 14.51], [-1.15, 1.21, 14.41], [-4.08, 0.29, 15.29], [-4.9, 7.22, 15.53], [-0.65, 8.52, 15.45], [-1.43, 3.46, 15.87], [-5.59, 2.44, 15.82], [-1.84, 6.19, 16.17], [-6.5, 0.15, 16.36], [-5.64, 4.89, 16.52], [-3.48, 3.44, 17.68], [-0.03, 6.93, 18.02], [-3.87, 5.97, 18.01], [-5.1, 1.41, 18.13], [-0.32, 2.07, 18.0], [-0.99, 9.31, 17.9], [-4.06, 8.53, 18.13], [-1.11, 4.69, 18.18], [-8.03, 1.29, 7.46], [-11.46, 4.54, 7.52], [-8.32, 3.89, 7.89], [-11.78, 6.99, 8.41], [-12.54, 2.29, 8.44], [-10.35, 0.67, 8.38], [-5.51, 9.45, 9.12], [-7.63, 6.59, 9.23], [-9.81, 8.1, 9.54], [-10.43, 3.12, 9.6], [-8.18, 1.88, 9.83], [-10.86, 5.64, 10.37], [-7.89, 9.26, 10.63], [-8.48, 4.33, 10.68], [-12.69, 3.04, 11.04], [-8.81, 6.89, 11.62], [-6.6, 5.59, 11.76], [-7.2, 0.61, 11.8], [-9.64, 1.98, 11.9], [-10.26, 9.07, 12.04], [-6.75, 8.04, 12.87], [-11.09, 6.54, 12.9], [-11.9, 1.69, 13.2], [-8.85, 4.88, 13.34], [-12.17, 4.27, 13.88], [-9.18, 7.61, 14.09], [-9.96, 2.8, 14.59], [-7.72, 1.36, 14.38], [-10.68, 0.24, 15.2], [-11.5, 7.03, 15.47], [-7.2, 8.73, 15.39], [-7.87, 3.76, 15.58], [-12.18, 2.32, 15.75], [-7.98, 6.35, 16.02], [-11.76, 9.62, 16.43], [0.55, 4.8, 16.34], [-10.08, 3.21, 17.54], [-6.28, 6.66, 18.17], [-11.36, 5.32, 18.28], [-11.1, 0.76, 17.98], [-7.04, 3.24, 17.99], [-7.51, 9.45, 17.93], [-10.45, 7.85, 18.04], [-8.77, 5.68, 18.27], [-4.34, 5.68, 30.94], [-5.62, 4.66, 28.76], [-4.08, 4.16, 27.69], [-4.34, 5.72, 26.6], [-5.63, 4.72, 24.5], [-4.34, 5.71, 22.38], [-4.1, 4.16, 21.24], [-5.62, 4.69, 20.1], [-6.16, 7.73, 30.94], [-7.44, 6.72, 28.76], [-5.89, 6.22, 27.69], [-6.16, 7.77, 26.6], [-7.44, 6.76, 24.5], [-6.16, 7.76, 22.42], [-5.91, 6.19, 21.3], [-7.48, 6.71, 20.28], [-6.37, 0.55, 30.94], [-6.42, 9.28, 28.76], [-4.88, 8.78, 27.69], [-6.37, 0.59, 26.6], [-6.44, 9.33, 24.5], [-6.39, 0.58, 22.41], [-4.86, 8.76, 21.36], [-6.38, 9.23, 20.24], [-5.35, 3.11, 30.94], [-6.64, 2.1, 28.76], [-5.09, 1.6, 27.69], [-5.36, 3.15, 26.6], [-6.64, 2.16, 24.49], [-5.35, 3.19, 22.4], [-5.09, 1.61, 21.39], [-6.59, 2.09, 20.26], [-8.98, 7.22, 30.94], [-10.26, 6.2, 28.76], [-8.72, 5.7, 27.69], [-8.98, 7.26, 26.6], [-10.27, 6.25, 24.49], [-8.98, 7.28, 22.42], [-8.72, 5.69, 21.35], [-10.23, 6.24, 20.29], [-9.19, 0.03, 30.94], [-9.25, 8.77, 28.76], [-7.7, 8.27, 27.69], [-9.2, 0.07, 26.6], [-9.25, 8.83, 24.49], [-9.19, 0.1, 22.36], [-7.7, 8.27, 21.31], [-9.24, 8.79, 20.2], [-8.18, 2.6, 30.94], [-9.46, 1.59, 28.76], [-7.92, 1.09, 27.69], [-8.18, 2.64, 26.6], [-9.46, 1.64, 24.49], [-8.2, 2.63, 22.36], [-7.93, 1.08, 21.23], [-9.48, 1.57, 20.07], [-7.17, 5.16, 30.94], [-8.45, 4.15, 28.76], [-6.9, 3.65, 27.69], [-7.17, 5.2, 26.6], [-8.46, 4.2, 24.49], [-7.16, 5.19, 22.4], [-6.89, 3.66, 21.29], [-8.43, 4.15, 20.22], [-11.81, 6.7, 30.94], [0.03, 5.69, 28.76], [-11.54, 5.19, 27.69], [-11.81, 6.74, 26.6], [0.02, 5.75, 24.49], [-11.82, 6.76, 22.39], [-11.54, 5.19, 21.3], [0.03, 5.66, 20.24], [-10.8, 9.27, 30.94], [-12.08, 8.25, 28.76], [-10.53, 7.76, 27.69], [-10.8, 9.31, 26.6], [1.04, 8.32, 24.49], [-10.79, 9.34, 22.38], [-10.53, 7.78, 21.32], [1.03, 8.24, 20.2], [-11.01, 2.09, 30.94], [-12.29, 1.07, 28.76], [-10.74, 0.57, 27.69], [-11.01, 2.13, 26.6], [-12.29, 1.13, 24.49], [-10.98, 2.14, 22.37], [-10.72, 0.6, 21.26], [-12.29, 1.11, 20.25], [-9.99, 4.65, 30.94], [-11.28, 3.64, 28.76], [-9.73, 3.14, 27.69], [-10.0, 4.69, 26.6], [-11.28, 3.69, 24.49], [-10.0, 4.67, 22.38], [-9.73, 3.13, 21.23], [-11.27, 3.64, 20.19], [-1.52, 6.19, 30.94], [-2.8, 5.18, 28.76], [-1.25, 4.68, 27.69], [-1.52, 6.23, 26.6], [-2.8, 5.24, 24.49], [-1.52, 6.26, 22.37], [-1.25, 4.69, 21.33], [-2.79, 5.13, 20.2], [-0.5, 8.76, 30.94], [-1.78, 7.74, 28.76], [-0.24, 7.24, 27.69], [-0.51, 8.8, 26.6], [-1.78, 7.8, 24.49], [-0.5, 8.8, 22.37], [-0.25, 7.24, 21.25], [-1.78, 7.75, 20.12], [-0.71, 1.57, 30.94], [-2.0, 0.56, 28.76], [-0.45, 0.06, 27.69], [-0.72, 1.61, 26.6], [-1.99, 0.61, 24.5], [-0.72, 1.62, 22.41], [-0.44, 0.07, 21.27], [-1.97, 0.61, 20.23], [0.3, 4.14, 30.94], [-0.98, 3.12, 28.76], [-12.56, 2.63, 27.69], [0.3, 4.18, 26.6], [-0.99, 3.18, 24.5], [0.3, 4.19, 22.4], [-12.56, 2.64, 21.31], [-1.0, 3.15, 20.26], [-3.33, 8.24, 30.94], [-4.61, 7.23, 28.76], [-3.06, 6.73, 27.69], [-3.33, 8.28, 26.6], [-4.61, 7.28, 24.49], [-3.3, 8.26, 22.39], [-3.05, 6.72, 21.25], [-4.63, 7.19, 20.26], [-3.54, 1.06, 30.94], [-4.82, 0.05, 28.76], [-2.05, 9.29, 27.69], [-3.54, 1.1, 26.6], [-4.83, 0.09, 24.5], [-3.52, 1.09, 22.42], [-2.03, 9.29, 21.27], [-4.83, 0.08, 20.31], [-2.53, 3.62, 30.94], [-3.81, 2.61, 28.76], [-2.26, 2.11, 27.69], [-2.53, 3.67, 26.6], [-3.82, 2.67, 24.5], [-2.55, 3.68, 22.4], [-2.28, 2.14, 21.31], [-3.84, 2.57, 20.22]], "relaxed_positions_A": [[-1.47, 1.29, 7.46], [-4.9, 4.54, 7.52], [-1.76, 3.89, 7.89], [-5.22, 6.99, 8.41], [-5.98, 2.29, 8.44], [-3.79, 0.67, 8.38], [1.05, 9.45, 9.12], [-1.07, 6.59, 9.23], [-3.25, 8.1, 9.54], [-3.87, 3.12, 9.6], [-1.62, 1.88, 9.83], [-4.3, 5.64, 10.37], [-1.33, 9.26, 10.63], [-1.92, 4.33, 10.68], [-6.13, 3.04, 11.04], [-2.25, 6.89, 11.62], [-0.04, 5.59, 11.76], [-0.64, 0.61, 11.8], [-3.08, 1.98, 11.9], [-3.7, 9.07, 12.04], [-0.19, 8.04, 12.87], [-4.53, 6.54, 12.9], [-5.34, 1.69, 13.2], [-2.29, 4.88, 13.34], [-5.58, 4.3, 13.88], [-2.61, 7.6, 14.12], [-3.36, 2.78, 14.5], [-1.13, 1.23, 14.45], [-4.07, 0.31, 15.27], [-4.9, 7.22, 15.52], [-0.68, 8.54, 15.48], [-1.39, 3.49, 15.86], [-5.61, 2.42, 15.78], [-1.89, 6.18, 16.26], [-6.5, 0.16, 16.27], [-5.52, 4.83, 16.4], [-3.41, 3.48, 17.76], [-0.04, 6.96, 18.07], [-3.89, 6.0, 18.06], [-4.94, 1.33, 18.09], [-0.44, 1.92, 18.06], [-1.21, 9.28, 17.96], [-4.48, 8.54, 18.2], [-0.99, 4.62, 18.22], [-8.03, 1.29, 7.46], [-11.46, 4.54, 7.52], [-8.32, 3.89, 7.89], [-11.78, 6.99, 8.41], [-12.54, 2.29, 8.44], [-10.35, 0.67, 8.38], [-5.51, 9.45, 9.12], [-7.63, 6.59, 9.23], [-9.81, 8.1, 9.54], [-10.43, 3.12, 9.6], [-8.18, 1.88, 9.83], [-10.86, 5.64, 10.37], [-7.89, 9.26, 10.63], [-8.48, 4.33, 10.68], [-12.69, 3.04, 11.04], [-8.81, 6.89, 11.62], [-6.6, 5.59, 11.76], [-7.2, 0.61, 11.8], [-9.64, 1.98, 11.9], [-10.26, 9.07, 12.04], [-6.75, 8.04, 12.87], [-11.09, 6.54, 12.9], [-11.9, 1.69, 13.2], [-8.85, 4.88, 13.34], [-12.2, 4.29, 13.92], [-9.18, 7.6, 14.1], [-9.99, 2.81, 14.53], [-7.76, 1.38, 14.37], [-10.72, 0.26, 15.19], [-11.51, 7.1, 15.45], [-7.23, 8.77, 15.37], [-7.93, 3.77, 15.64], [-12.15, 2.37, 15.84], [-7.93, 6.39, 16.06], [-11.78, 9.6, 16.48], [0.52, 4.91, 16.34], [-9.97, 3.14, 17.7], [-6.32, 6.16, 18.24], [-11.39, 5.24, 18.31], [-11.13, 0.74, 18.01], [-6.89, 3.26, 18.02], [-7.55, 9.39, 17.96], [-10.48, 7.78, 18.11], [-8.8, 5.63, 18.29], [-4.31, 5.63, 30.93], [-5.59, 4.61, 28.75], [-4.04, 4.11, 27.68], [-4.31, 5.67, 26.59], [-5.58, 4.68, 24.5], [-4.3, 5.64, 22.4], [-4.04, 4.11, 21.28], [-5.59, 4.64, 20.23], [-6.12, 7.68, 30.93], [-7.4, 6.66, 28.75], [-5.85, 6.17, 27.68], [-6.12, 7.72, 26.59], [-7.41, 6.73, 24.51], [-6.13, 7.71, 22.43], [-5.88, 6.15, 21.35], [-7.44, 6.65, 20.32], [-6.33, 0.5, 30.93], [-6.39, 9.23, 28.75], [-4.84, 8.73, 27.68], [-6.33, 0.54, 26.59], [-6.4, 9.3, 24.5], [-6.34, 0.53, 22.41], [-4.82, 8.72, 21.36], [-6.36, 9.2, 20.27], [-5.32, 3.06, 30.93], [-6.6, 2.05, 28.75], [-5.05, 1.55, 27.68], [-5.32, 3.1, 26.59], [-6.61, 2.12, 24.49], [-5.32, 3.11, 22.4], [-5.05, 1.55, 21.36], [-6.56, 2.05, 20.27], [-8.95, 7.16, 30.93], [-10.23, 6.15, 28.75], [-8.68, 5.65, 27.68], [-8.95, 7.21, 26.59], [-10.23, 6.22, 24.5], [-8.95, 7.22, 22.44], [-8.68, 5.65, 21.38], [-10.2, 6.16, 20.33], [-9.16, -0.02, 30.93], [-9.21, 8.72, 28.75], [-7.67, 8.22, 27.68], [-9.16, 0.02, 26.59], [-9.22, 8.8, 24.5], [-9.15, 0.04, 22.38], [-7.67, 8.22, 21.32], [-9.21, 8.74, 20.24], [-8.15, 2.55, 30.93], [-9.43, 1.53, 28.75], [-7.88, 1.04, 27.68], [-8.15, 2.59, 26.59], [-9.43, 1.61, 24.49], [-8.15, 2.56, 22.38], [-7.89, 1.04, 21.24], [-9.45, 1.54, 20.15], [-7.13, 5.11, 30.93], [-8.41, 4.1, 28.75], [-6.87, 3.6, 27.68], [-7.14, 5.15, 26.59], [-8.42, 4.16, 24.5], [-7.13, 5.12, 22.42], [-6.86, 3.59, 21.31], [-8.4, 4.11, 20.26], [-11.77, 6.65, 30.93], [0.07, 5.64, 28.75], [-11.51, 5.14, 27.68], [-11.78, 6.69, 26.59], [0.05, 5.71, 24.5], [-11.78, 6.69, 22.43], [-11.5, 5.14, 21.34], [0.08, 5.64, 20.28], [-10.76, 9.22, 30.93], [-12.04, 8.2, 28.75], [-10.49, 7.7, 27.68], [-10.76, 9.26, 26.59], [1.08, 8.28, 24.5], [-10.76, 9.27, 22.4], [-10.5, 7.72, 21.34], [1.07, 8.18, 20.27], [-10.97, 2.03, 30.93], [-12.25, 1.02, 28.75], [-10.71, 0.52, 27.68], [-10.97, 2.08, 26.59], [-12.25, 1.1, 24.5], [-10.96, 2.07, 22.39], [-10.7, 0.54, 21.28], [-12.26, 1.05, 20.29], [-9.96, 4.6, 30.93], [-11.24, 3.59, 28.75], [-9.69, 3.09, 27.68], [-9.96, 4.64, 26.59], [-11.25, 3.66, 24.5], [-9.96, 4.61, 22.41], [-9.69, 3.08, 21.27], [-11.23, 3.61, 20.25], [-1.48, 6.14, 30.93], [-2.76, 5.13, 28.75], [-1.21, 4.63, 27.68], [-1.48, 6.18, 26.59], [-2.77, 5.2, 24.5], [-1.49, 6.18, 22.4], [-1.21, 4.64, 21.35], [-2.75, 5.1, 20.24], [-0.47, 8.7, 30.93], [-1.75, 7.69, 28.75], [-0.2, 7.19, 27.68], [-0.47, 8.74, 26.59], [-1.75, 7.76, 24.5], [-0.46, 8.74, 22.4], [-0.2, 7.19, 21.32], [-1.71, 7.7, 20.22], [-0.68, 1.52, 30.93], [-1.96, 0.51, 28.75], [-0.41, 0.01, 27.68], [-0.68, 1.56, 26.59], [-1.96, 0.58, 24.5], [-0.67, 1.56, 22.42], [-0.4, 0.01, 21.3], [-1.93, 0.55, 20.28], [0.33, 4.09, 30.93], [-0.95, 3.07, 28.75], [-12.52, 2.57, 27.68], [0.33, 4.13, 26.59], [-0.96, 3.15, 24.5], [0.34, 4.12, 22.42], [-12.51, 2.59, 21.32], [-0.96, 3.1, 20.3], [-3.29, 8.19, 30.93], [-4.57, 7.18, 28.75], [-3.03, 6.68, 27.68], [-3.3, 8.23, 26.59], [-4.58, 7.25, 24.5], [-3.27, 8.2, 22.4], [-3.01, 6.67, 21.27], [-4.6, 7.14, 20.31], [-3.51, 1.01, 30.93], [-4.79, -0.0, 28.75], [-2.02, 9.24, 27.68], [-3.51, 1.05, 26.59], [-4.79, 0.06, 24.49], [-3.49, 1.04, 22.42], [-1.99, 9.23, 21.31], [-4.76, 0.01, 20.3], [-2.49, 3.57, 30.93], [-3.77, 2.56, 28.75], [-2.23, 2.06, 27.68], [-2.5, 3.61, 26.59], [-3.78, 2.63, 24.5], [-2.51, 3.62, 22.41], [-2.24, 2.08, 21.32], [-3.8, 2.53, 20.26]], "largest_force_eV_per_A": 0.063}, "notes_on_the_results": {"warnings": ["The joined cell has rearranged, moving an atom of Cu in Cu₆Sn₅ by 2.7 Å, and another search could end elsewhere."]}, "run_times": ["structure search with the learned potential PET-MAD and D3 (240 atoms): 934 s on 16 vCPUs (AMD EPYC).", "r²SCAN+rVV10 relaxation of a slab in our DFT code, 7 runs (88 to 240 atoms): 99 to 1,243 s each on 16 vCPUs (AMD EPYC, Intel Xeon).", "r²SCAN+rVV10 single point of a slab in our DFT code, 3 runs (240 atoms): 405 to 609 s each on 60 vCPUs (AMD EPYC).", "r²SCAN+rVV10 single point of a slab in our DFT code, 4 runs (88 to 152 atoms): 67 to 320 s each on 16 vCPUs (AMD EPYC, Intel Xeon)."]}